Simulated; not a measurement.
{"formula": "MnCuSb", "space_group": "F-43m", "property": "Mössbauer parameters", "of": {"nucleus": "121Sb"}, "method": {"name": "r²SCAN", "program": "dft", "known_error": "In our tests its isomer shifts missed 16 measured ones by 0.5 mm/s on average, and its quadrupole couplings missed 83 measured ones of various elements, three of them Sb's, by 10% in the median."}, "notes": ["The parameters are for atoms at rest. Velocities are for the γ ray of 37.13 keV. The coupling is eQVzz, for the ground level's tabulated quadrupole moment Q of −543 mb (Stone, IAEA, INDC(NDS)-0833, 2021).", "The hyperfine field rests on the calculated magnetic order, leaves out its orbital and dipolar parts, and isn't given as a value. At Sb in Pd₂MnSb it was 15% too large (Phys. Rev. C 13, OSTI 7362589).", "The isomer shift is against InSb, from the density at the nucleus by a straight line that is fitted to the measured shifts of 16 sites. In our tests that line put InSb itself at +0.47 mm/s, and not at zero. How well it ranks similar crystals hasn't been tested.", "Spin–orbit coupling is left out, which can move the gradients at and beside Sb. In our tests it moved some heavy elements' by next to nothing, and Bi's in Bi₂Se₃ by over half.", "The gradients are those of the magnetic state, whose order, uneven filling of the orbitals or slight distortion can give a site a gradient or an asymmetry that the structure's symmetry forbids.", "The remaining notes are on the crystal's structure and ground state.", "r²SCAN can give a metal moments that are too large, or that the real one lacks, and can choose the wrong order.", "r²SCAN's large moments on Mn made several metals' volumes over 5% too large in our tests."], "caution": "Some of these results are doubtful; see the notes after them.", "structure": {"cell": {"a": 6.086}, "sites": [["Mn", "4a", 0, 0, 0], ["Cu", "4c", 0.25, 0.25, 0.25], ["Sb", "4b", 0.5, 0.5, 0.5]], "relaxed_in": "r²SCAN", "starting_structure": "a calculated one from the Materials Project"}, "values": {"sites": {"Sb": {"isomer_shift_mm_per_s": 1.5, "quadrupole_coupling_mm_per_s": 0.08, "Vzz_1e21_V_per_m2": -0.178, "asymmetry": 0, "Vzz_axis": "along ⟨100⟩", "contact_hyperfine_field_T": null}}}, "ground_state": {"method": "r²SCAN", "program": "dft", "energy_above_hull_meV_per_atom": 28, "magnetic_order": "antiferromagnetic"}, "notes_on_the_results": {"notes": ["At Sb, a coarser mesh of k-points changes the quadrupole coupling by 0.01 mm/s.", "At Sb the calculation gives a contact hyperfine field of size 14.4 T.", "By Löwdin's projections, Sb's valence shell holds 1.72 s and 4.23 p electrons, of which the p orbital along the axis of Vzz holds 1.41 electrons, and the two across it 1.41 each on average. These counts move charge from anions to cations, so they compare only between sites with like neighbours, and to about 0.03 electron. In our tests an imbalance of under 0.2 electron followed the gradient poorly. In a few test crystals an s electron was worth about −19 mm/s of shift, and a p electron +1.", "The structure's symmetry would allow no gradient at Sb, but the magnetic order, or a distortion too slight to be shown, breaks that symmetry."]}, "run_times": {"this_property": ["r²SCAN single point with electric field gradients, 2 runs (6 atoms, spin-polarised): 37 s (1,694 k-points) and 70 s (3,528 k-points) on 16 vCPUs (AMD EPYC).", "r²SCAN single point (6 atoms, 768 k-points, spin-polarised): 84 s on 4 vCPUs (AMD EPYC).", "Together these used 34 vCPU-minutes."]}}